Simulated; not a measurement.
{"step": "CH2NCH2* → CH2NCH* + H*", "face": "Ni₂Al₃(10-11)", "about": "Part of a network of reactions for the thermal atomic layer deposition of Ni2Al3 on itself. The slab was cut from the crystal at rev-vdW-DF2's lattice (a = 4.023, c = 4.895 Å), and is 8.5 Å thick, with its lowest 56% of atoms held and Al outermost. In rev-vdW-DF2 it had the lowest surface energy of 27 endings of 9 low-index faces that aren't polar, each in its smallest cell, at chemical potentials midway between those of the film's equilibria with its two neighbouring solids. In rev-vdW-DF2's tests of this slab with Cl, CO and an adatom, a finer k-mesh than the energies' moved an energy of adsorption by up to 0.01 eV (0.9%), a wider cell (where the site was the same) by 0.01 eV (0.9%), and more held layers by 0.04 eV (2.9%), where the percentages are of those energies' mean size.", "method": "Plane-wave PAW DFT in our DFT code. rev-vdW-DF2 made the structures and vibrations, from starts that learned potentials proposed, and r²SCAN+rVV10, optB88-vdW and RPBE are single points on those structures. optB88-vdW is close kin to rev-vdW-DF2, so their agreement shows little, and RPBE has no dispersion, so it binds large fragments too weakly. A star marks what is adsorbed. Each fragment is alone in its cell on a clean face, where a film that grows is crowded and rough. Energies are electronic, with no zero-point energy unless they say so. The slab is Al60Ni30, with its lowest 50 atoms held, in a cell of 1.21 nm² by 25 Å, with a dipole correction. Its k-mesh is 2×2 shifted for structures and 3×3 for energies, which are extrapolated from a Gaussian smearing of 0.2 eV. Each energy had a search for lower electronic states. rev-vdW-DF2's also tested for a magnet, and the other methods have spin only where it found one. Wavenumbers are with the slab held still, so by the reduced mass the stretch of a bond to one of its atoms is too low, by up to about half where that atom is much the lighter. Reactants and products are each at their lowest found, and apart, from runs that aren't among those timed here. Atoms count as bonded within 1.22 times the sum of their covalent radii plus 0.1 Å, and hollows of different stacking aren't told apart.", "search": "The learned potential PET-MAD began 18 scans and 40 guesses with the bonds half made, and refined the lowest, which it also tried at 24 other places. Another learned potential climbed from 32 copies of the lowest tops. DFT tried 4 of the lowest paths, and a lower one may exist. Moves between sites and conformers are taken to be faster than the step. One calculator jumped between all these structures, which is the likely cause of any warning on its trajectory's energy.", "known_errors": ["Against 15 barriers of small molecules on Ru, Rh, Ir and NiAl, derived from measurements (three are those of functionals that match molecular beams, one of them RPBE), the mean absolute error was 0.41 eV (46% of the mean size) in rev-vdW-DF2, 0.50 (55%) in r²SCAN+rVV10, 0.35 (39%) in optB88-vdW and 0.16 (18%) in RPBE. On average rev-vdW-DF2 put the 7 from the gas 0.56 eV (77%) too low, the 5 splittings on the surface 0.29 eV (31%) too low and the 3 recombinations 0.28 eV (22%) too high. In rev-vdW-DF2, 29 differences between them of over 0.2 eV (0.87 on average) were 58% off, and 86% had the right sign. So rev-vdW-DF2 missed our pass mark (0.2 eV and 25%, with differences under 50% off and 85% right in sign). RPBE met it. Trends between faces are barely tested. No measured case had a halogen, a precursor or a large ligand, or was on Mo or a silicide.", "A random 162 steps were searched again on PET-MAD alone, about three times as hard and from another seed. In rev-vdW-DF2 its top was over 0.1 eV lower (about 14% of a typical barrier) in 24, and that much higher in 11. Only 10 of the lower ones were converged saddles that lead to the products, and those were at most 0.5 eV lower.", "As a test of the program alone, VASP made r²SCAN+rVV10 single points on the same structures for 1099 steps of smaller fragments without spin. Its barriers differed from our DFT code's by a mean 0.004 eV (0.6% of their mean size), and by at most 0.03."], "outcome": "The top is a saddle that was converged on DFT's forces, with a negative curvature along its mode. DFT relaxations from its two sides gave the structures before and after it. Those could stop at 0.05 eV/Å, so either may be a shelf and no true minimum.", "top_above_the_reactants_eV": {"rev-vdW-DF2": 0.74, "r²SCAN+rVV10": 0.73, "optB88-vdW": 0.74, "RPBE": 0.83, "range": "0.10 eV, 13% of their mean size (0.01 eV without RPBE)"}, "reaction_energy_eV": {"rev-vdW-DF2": 0.1, "r²SCAN+rVV10": 0.07, "optB88-vdW": 0.04, "RPBE": 0.12, "range": "0.08 eV, of values near zero (0.06 eV without RPBE)", "signs": "agree"}, "rates": {"about": "By transition-state theory, at kT/h over the highest in free energy of the top and the two sides, with no tunnelling, diffusion or count of equivalent paths. Where two fragments meet, a constant is per site, and is to be multiplied by both coverages. The adsorbate's atoms vibrate harmonically on a rigid slab, with imaginary modes and those under 50 cm⁻¹ raised to that, which understates the entropy of what is loosely bound.", "°C": [200, 300, 400], "forward": {"rev-vdW-DF2_zero_point_change_to_the_top_eV": -0.14, "rev-vdW-DF2_prefactor_over_the_top_at_300_°C_per_s": "5.3e+12", "log10_rate_constant_per_s": {"rev-vdW-DF2": [6.3, 7.5, 8.3], "r²SCAN+rVV10": [6.4, 7.6, 8.4], "optB88-vdW": [6.3, 7.5, 8.3], "RPBE": [5.3, 6.7, 7.6], "range": [1.1, 0.9, 0.8], "range_without_RPBE": [0.1, 0.1, 0.1]}}, "backward": {"rev-vdW-DF2_zero_point_change_to_the_top_eV": -0.03, "rev-vdW-DF2_prefactor_over_the_top_at_300_°C_per_s": "5.6e+12", "log10_rate_constant_per_s": {"rev-vdW-DF2": [6.2, 7.4, 8.2], "r²SCAN+rVV10": [6.0, 7.2, 8.0], "optB88-vdW": [5.6, 6.9, 7.8], "RPBE": [5.5, 6.8, 7.7], "range": [0.7, 0.6, 0.5], "range_without_RPBE": [0.6, 0.5, 0.4]}}}, "in_rev-vdW-DF2": {"apart": {"CH2NCH2*": "C to 1 Al (×2); N to 1 Al", "CH2NCH*": "C to 1 Al (×2); N to 1 Al", "H*": "H to 1 Al"}, "along_the_path": {"before": {"eV_against_the_top_on_the_structures_mesh": -0.77, "parting_C5–H6_Å": 1.1, "bonded": "C to 1 Al (×2); N to 1 Al"}, "top": {"eV_against_the_top_on_the_structures_mesh": 0.0, "parting_C5–H6_Å": 1.68, "bonded": "C to 1 Al (×2); N to 1 Al; H to 1 Al"}, "after": {"eV_against_the_top_on_the_structures_mesh": -0.18, "parting_C5–H6_Å": 2.58, "bonded": "C to 1 Al (×2); N to 1 Al; H to 1 Al"}}, "at_the_top": {"bonds_to_the_slab_Å": {"C1–Al(s)": [2.12], "N4–Al(s)": [1.94], "C5–Al(s)": [2.04], "H6–Al(s)": [1.71]}, "own_bonds_Å": {"C1–H2": 1.1, "C1–H3": 1.1, "C1–N4": 1.45, "N4–C5": 1.34, "C5–H7": 1.1}, "bader_charge_e": -2.18, "bader_charges_e": {"C1": -0.22, "H2": -0.0, "H3": 0.01, "N4": -1.39, "C5": -0.08, "H6": -0.52, "H7": 0.03}, "work_function_eV": {"clean": 3.87, "with_it": 3.93}, "largest_move_of_a_slab_atom_Å": 0.32, "wavenumbers_cm-1": "631i 191 205 251 367 428 446 589 623 688 834 923 1042 1115 1223 1310 1397 1484 2929 2939 3003", "structure_Å": "C1 0.00 0.00 2.17; H2 0.08 -1.05 2.48; H3 0.38 0.67 2.95; N4 -1.34 0.35 1.75; C5 -1.79 1.60 1.94; H6 -0.50 2.57 1.50; H7 -1.59 2.06 2.92; Al(s) 0.86 0.21 0.25; Al(s) -1.92 -0.52 0.12; Al(s) -2.57 2.29 0.19; Al(s) 0.20 2.85 -0.03"}}, "run_times": ["a search for a fragment's poses with the learned potential PET-MAD (97 atoms): 646 s on 16 vCPUs (AMD EPYC).", "a search for a step's saddles with the learned potential PET-MAD (97 atoms): 1,008 s on 16 vCPUs (AMD EPYC).", "rev-vdW-DF2 search for a saddle and its ends in our DFT code, with the learned potential PET-MAD choosing the steps, 2 runs (97 atoms): 254 to 1,635 s each on 16 vCPUs (AMD EPYC, Intel Xeon).", "rev-vdW-DF2 relaxation of a slab in our DFT code (90 atoms): 31 s on 16 vCPUs (AMD EPYC).", "rev-vdW-DF2 single point on a slab in our DFT code, with a search for lower electronic states, 3 runs (90 to 97 atoms): 43 to 650 s each on 16 vCPUs (Intel Xeon).", "r²SCAN+rVV10 single point on a slab in our DFT code, with a search for lower electronic states, 2 runs (90 to 97 atoms): 135 to 244 s each on 16 vCPUs (AMD EPYC, Intel Xeon).", "optB88-vdW single point on a slab in our DFT code, with a search for lower electronic states, 2 runs (90 to 97 atoms): 32 to 65 s each on 16 vCPUs (AMD EPYC).", "RPBE single point on a slab in our DFT code, with a search for lower electronic states, 2 runs (90 to 97 atoms): 42 to 51 s each on 16 vCPUs (AMD EPYC).", "searches for saddles and their ends with a learned potential, and not DFT (97 atoms): 6 s on one shared H100.", "rev-vdW-DF2 force constants of an adsorbate by finite differences in our DFT code, 2 runs (97 atoms): 595 to 799 s each on 16 vCPUs (Intel Xeon)."]}